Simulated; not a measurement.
{"formula": "BaCu2GeS4", "space_group": "P3_121", "property": "relaxed structure and ground state", "method": {"name": "r²SCANh", "program": "dft", "in_general": "The crystal is relaxed with density functional theory in a plane-wave PAW code, using r²SCANh, a hybrid of r²SCAN with a tenth of exact exchange, with spin. DFT starts from a learned potential's guess (PET-MAD or PET-OMat) where that lies near the starting structure, and from the starting structure too where the guess goes far. A few collinear magnetic orders are tried wherever a moment survives, and the relaxation keeps the starting symmetry unless such an order lowers it. All this is at 0 K, for perfectly ordered crystals, without zero-point energy, spin–orbit coupling, a Hubbard U or long-range dispersion forces. Here r²SCAN relaxes each crystal first and searches its magnetic orders. r²SCANh then relaxes it again on a coarser k-mesh, and its energy is corrected to the usual mesh by the change that r²SCAN shows between the two. That leaves an error of about 2 meV per atom in an insulator, and up to 20 in a metal. Where both functionals give a crystal no moments and a gap of over 0.15 eV, and r²SCAN shows that the coarser mesh displaces its structure, that is corrected in the same way."}, "values": {"volume_Å3_per_atom": 21.64, "density_g_per_cm3": 4.46, "formation_energy_eV_per_atom": -1.015, "band_gap_eV": 2.27, "least_direct_gap_eV": 2.28, "magnetic_order": "none"}, "structure": {"cell": {"a": 6.226, "c": 15.47}, "sites": [["Ba", "3a", 0.4336, 0, "1/3"], ["Cu", "6c", 0.0704, 0.4199, 0.4222], ["Ge", "3b", 0.2872, 0, "5/6"], ["S", "6c", 0.0433, 0.5261, 0.0534], ["S", "6c", 0.0933, 0.7632, 0.4973]], "relaxed_in": "r²SCANh", "starting_structure": "a measured one from the Crystallography Open Database", "before_relaxation": {"space_group": "P3_1", "cell": {"a": 6.215, "c": 15.534}, "sites": [["Ba", "3a", 0, 0.4363, 0], ["Cu", "3a", 0.0746, 0.4109, 0.7561], ["Cu", "3a", 0.4083, 0.075, 0.9097], ["Ge", "3a", 0, 0.286, 0.4991], ["S", "3a", 0.0379, 0.5199, 0.3892], ["S", "3a", 0.0931, 0.7626, 0.8316], ["S", "3a", 0.3298, 0.2375, 0.5051], ["S", "3a", 0.5166, 0.037, 0.2816]]}}, "measured": ["Measured at an unlisted temperature, in space group P3_1: a = 6.215 Å and c = 15.534 Å (Zeitschrift für Naturforschung B 34, 386, 1979; COD 7221250). The relaxed volume is 0.1% smaller. The relaxed crystal is more symmetric than the measured one: its cell's shape differs by strains of up to 0.4%, and its atoms are displaced by up to 0.10 Å."], "notes_on_the_results": {"notes": ["Relaxed BaCu₂GeS₄: space group P3_121, 24 atoms in the primitive cell, 21.64 Å³ per atom, 4.46 g/cm³", "The crystal began in space group P3_1 with 24 atoms in the primitive cell, and ended within 0.03 Å of this higher symmetry.", "Neighbours: Ba has 8 S at 3.16 to 3.25 Å. Cu has 4 S (2 at 2.34, 1 at 2.37 and 1 at 2.40 Å) [CuS₄, with angles of 96 to 131°]. Ge has 4 S at 2.23 Å [GeS₄ tetrahedron, angles 105 to 116°]. S1 has 1 Ge at 2.23 Å, 2 Cu at 2.34 and 2.40 Å and 2 Ba at 3.21 and 3.25 Å. S2 has 1 Ge at 2.23 Å, 2 Cu at 2.34 and 2.37 Å and 2 Ba at 3.16 and 3.20 Å. The shortest Ba–Cu distance is 3.45 Å, Cu–Ge 3.67 Å and Ba–Ge 4.00 Å.", "DFT ends in this structure both from the starting structure and from a learned potential's guess. Those two relaxations were in r²SCAN, from whose result r²SCANh went on.", "Formation energy: −1.015 eV per atom, from bcc Ba (space group Im-3m), fcc Cu (space group Fm-3m), Ge (space group Fd-3m) and orthorhombic S₈ (space group Fddd).", "Magnetism: no moments.", "r²SCAN had relaxed the crystal to 21.63 Å³ per atom.", "The first relaxation, in r²SCAN, raised the starting structure's symmetry, so r²SCANh began with the higher symmetry.", "Band gap (r²SCANh): 2.27 eV, indirect, from a point near k = (0, 0, 0.19) to Γ. At their nearest, the two edges' k-points lie 0.08 Å⁻¹ apart. The least direct gap is 2.28 eV, at Γ. On this structure r²SCAN's gap is 1.53 eV, and direct. Here k is in the reciprocal axes of the conventional cell."], "on_the_method": {"caveats": ["It was published in P3₁, but has P3₁21 within 0.1 Å."]}}, "run_times": {"this_calculation": ["The learned potential PET-MAD, first guess at the structure, which DFT may not use (24 atoms): 11 s on 4 vCPUs (Intel Xeon).", "r²SCAN single point, 2 runs (24 atoms, 32 k-points, spin-polarised): 11 to 16 s each on 16 vCPUs (AMD EPYC).", "r²SCAN single point, 3 runs (24 atoms): from 10 s (9 k-points) to 39 s (72 k-points) on 4 vCPUs (AMD EPYC), summing to 76 s.", "r²SCAN relaxation, 2 runs (24 atoms): 9 s (12 k-points, 4 steps) and 16 s (32 k-points, 7 steps) on 16 vCPUs (AMD EPYC).", "r²SCANh relaxation (24 atoms, 9 k-points, 4 steps): 40 s on 16 vCPUs (AMD EPYC).", "r²SCAN single point with band energies, 2 runs (24 atoms, 36 k-points): 9 s (bands at 12 k-points) and 30 s (bands at 33 k-points) on 16 vCPUs.", "r²SCAN single point with band energies (24 atoms, 36 k-points, bands at 7 k-points): 25 s on 4 vCPUs (AMD EPYC).", "r²SCANh single point with band energies (24 atoms, 36 k-points, bands at 2 k-points): 80 s on 16 vCPUs (AMD EPYC).", "Together these used 64 vCPU-minutes."]}}